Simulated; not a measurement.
{"series": "Ions by the loss of F from MoF₄₋ₙClₙ, in the gas", "what_changes": "the number of F ligands that Cl replaces, n", "about": "These values are gathered from the members' own records, and the series may have further members that aren't given here. A pair of members is compared in the methods that have both. The methods disagree on it if two put it in opposite orders, each by more than any stated margin, and it's otherwise too close to tell if one is within that margin. Signs are counted likewise. A percentage is null where the mean size is within the margin. Agreement between methods doesn't show that they're right.", "quantities": [{"quantity": "the threshold at 0 K of dissociative attachment, with the electron on what is lost, in eV", "methods_and_checks": ["A threshold is the least energy that an electron has to bring for the parts at rest, with no barrier or resonance calculated, and a negative one means that the step gives out energy. Single points in PySCF, in a triple-zeta basis with diffuse functions (quadruple zeta for CCSD(T)), on ωB97X-D3(BJ) structures, with a shared spin–orbit shift and, unless the value is vertical, zero-point energy. A member may never have been made. Each ion has the lowest form that any start reached. Other isomers weren't searched for, and may lie lower. Thresholds of attachment aren't checked against measurements."], "members": [{"member": "e⁻ + MoF4 → MoF3 + F⁻", "ωB97M-V": 1.15, "PBE0-D3(BJ)": 1.22, "r²SCAN-D4": 1.42, "B2GP-PLYP-D3(BJ)": 1.16, "CCSD(T)": 1.11}, {"member": "e⁻ + MoF3Cl → MoF2Cl + F⁻", "ωB97M-V": 1.2, "PBE0-D3(BJ)": 1.28, "r²SCAN-D4": 1.5, "B2GP-PLYP-D3(BJ)": 1.22, "CCSD(T)": 1.17}, {"member": "e⁻ + MoF2Cl2 → MoFCl2 + F⁻", "ωB97M-V": 1.22, "PBE0-D3(BJ)": 1.31, "r²SCAN-D4": 1.54, "B2GP-PLYP-D3(BJ)": 1.26, "CCSD(T)": 1.2}, {"member": "e⁻ + MoFCl3 → MoCl3 + F⁻", "ωB97M-V": 1.24, "PBE0-D3(BJ)": 1.34, "r²SCAN-D4": 1.58, "B2GP-PLYP-D3(BJ)": 1.3, "CCSD(T)": 1.24}], "agreement": {"margin": 0.05, "all methods": {"on_each_member's_sign": {"agree": 4, "disagree": 0}, "on_each_pair's_order": {"agree": 2, "disagree": 0, "too_close_to_tell": 4}}, "PBE0-D3(BJ) against ωB97M-V": {"on_each_member's_sign": {"agree": 4, "disagree": 0}, "on_each_pair's_order": {"agree": 2, "disagree": 0, "too_close_to_tell": 4}, "mean_difference": 0.085, "mean_absolute_difference_as_percent_of_the_mean_size": 7.1, "mean_absolute_difference_in_changes_between_members_as_percent_of_their_mean_size": null}, "r²SCAN-D4 against ωB97M-V": {"on_each_member's_sign": {"agree": 4, "disagree": 0}, "on_each_pair's_order": {"agree": 2, "disagree": 0, "too_close_to_tell": 4}, "mean_difference": 0.308, "mean_absolute_difference_as_percent_of_the_mean_size": 25.6, "mean_absolute_difference_in_changes_between_members_as_percent_of_their_mean_size": null}, "B2GP-PLYP-D3(BJ) against ωB97M-V": {"on_each_member's_sign": {"agree": 4, "disagree": 0}, "on_each_pair's_order": {"agree": 2, "disagree": 0, "too_close_to_tell": 4}, "mean_difference": 0.0325, "mean_absolute_difference_as_percent_of_the_mean_size": 2.7, "mean_absolute_difference_in_changes_between_members_as_percent_of_their_mean_size": null}, "CCSD(T) against ωB97M-V": {"on_each_member's_sign": {"agree": 4, "disagree": 0}, "on_each_pair's_order": {"agree": 2, "disagree": 0, "too_close_to_tell": 4}, "mean_difference": -0.0225, "mean_absolute_difference_as_percent_of_the_mean_size": 1.9, "mean_absolute_difference_in_changes_between_members_as_percent_of_their_mean_size": null}}}, {"quantity": "the threshold at 0 K of dissociative ionisation, in eV", "methods_and_checks": ["A threshold is the least energy that an electron has to bring for the parts at rest, with no barrier or resonance calculated, and a negative one means that the step gives out energy. Single points in PySCF, in a triple-zeta basis with diffuse functions (quadruple zeta for CCSD(T)), on ωB97X-D3(BJ) structures, with a shared spin–orbit shift and, unless the value is vertical, zero-point energy. A member may never have been made. Each ion has the lowest form that any start reached. Other isomers weren't searched for, and may lie lower. The check that follows covers only the members that are marked as within it. On 16 measured thresholds of dissociative ionisation (of halomethanes, three hydrides and three carbonyls), ωB97M-V is off by a mean of 0.25 eV (2.1%), which passes the limit of 3% that was set beforehand, as do its trends."], "members": [{"member": "e⁻ + MoF4 → MoF3⁺ + F + 2 e⁻", "ωB97M-V": 14.03, "PBE0-D3(BJ)": 13.97, "r²SCAN-D4": 14.02, "B2GP-PLYP-D3(BJ)": 14.01, "CCSD(T)": 14.01}, {"member": "e⁻ + MoF3Cl → MoF2Cl⁺ + F + 2 e⁻", "ωB97M-V": 13.82, "PBE0-D3(BJ)": 13.74, "r²SCAN-D4": 13.83, "B2GP-PLYP-D3(BJ)": 13.75, "CCSD(T)": 13.77}, {"member": "e⁻ + MoF2Cl2 → MoFCl2⁺ + F + 2 e⁻", "ωB97M-V": 13.73, "PBE0-D3(BJ)": 13.61, "r²SCAN-D4": 13.71, "B2GP-PLYP-D3(BJ)": 13.62, "CCSD(T)": 13.65}, {"member": "e⁻ + MoFCl3 → MoCl3⁺ + F + 2 e⁻", "ωB97M-V": 13.68, "PBE0-D3(BJ)": 13.53, "r²SCAN-D4": 13.64, "B2GP-PLYP-D3(BJ)": 13.51, "CCSD(T)": 13.56}], "agreement": {"margin": 0.05, "all methods": {"on_each_member's_sign": {"agree": 4, "disagree": 0}, "on_each_pair's_order": {"agree": 5, "disagree": 0, "too_close_to_tell": 1}}, "PBE0-D3(BJ) against ωB97M-V": {"on_each_member's_sign": {"agree": 4, "disagree": 0}, "on_each_pair's_order": {"agree": 5, "disagree": 0, "too_close_to_tell": 1}, "mean_difference": -0.103, "mean_absolute_difference_as_percent_of_the_mean_size": 0.7, "mean_absolute_difference_in_changes_between_members_as_percent_of_their_mean_size": 27.2}, "r²SCAN-D4 against ωB97M-V": {"on_each_member's_sign": {"agree": 4, "disagree": 0}, "on_each_pair's_order": {"agree": 5, "disagree": 0, "too_close_to_tell": 1}, "mean_difference": -0.015, "mean_absolute_difference_as_percent_of_the_mean_size": 0.1, "mean_absolute_difference_in_changes_between_members_as_percent_of_their_mean_size": 14.0}, "B2GP-PLYP-D3(BJ) against ωB97M-V": {"on_each_member's_sign": {"agree": 4, "disagree": 0}, "on_each_pair's_order": {"agree": 5, "disagree": 0, "too_close_to_tell": 1}, "mean_difference": -0.0925, "mean_absolute_difference_as_percent_of_the_mean_size": 0.7, "mean_absolute_difference_in_changes_between_members_as_percent_of_their_mean_size": 43.0}, "CCSD(T) against ωB97M-V": {"on_each_member's_sign": {"agree": 4, "disagree": 0}, "on_each_pair's_order": {"agree": 5, "disagree": 0, "too_close_to_tell": 1}, "mean_difference": -0.0675, "mean_absolute_difference_as_percent_of_the_mean_size": 0.5, "mean_absolute_difference_in_changes_between_members_as_percent_of_their_mean_size": 28.9}}}, {"quantity": "the threshold at 0 K of dissociative attachment, with the electron on what remains, in eV", "methods_and_checks": ["A threshold is the least energy that an electron has to bring for the parts at rest, with no barrier or resonance calculated, and a negative one means that the step gives out energy. Single points in PySCF, in a triple-zeta basis with diffuse functions (quadruple zeta for CCSD(T)), on ωB97X-D3(BJ) structures, with a shared spin–orbit shift and, unless the value is vertical, zero-point energy. A member may never have been made. Each ion has the lowest form that any start reached. Other isomers weren't searched for, and may lie lower. Thresholds of attachment aren't checked against measurements."], "members": [{"member": "e⁻ + MoF4 → MoF3⁻ + F", "note": "The triplet of MoF3⁻ lies too close to its quintet to be sure of its spin.", "ωB97M-V": 3.3, "PBE0-D3(BJ)": 3.24, "r²SCAN-D4": 3.53, "B2GP-PLYP-D3(BJ)": 3.29, "CCSD(T)": 3.18}, {"member": "e⁻ + MoF3Cl → MoF2Cl⁻ + F", "ωB97M-V": 2.85, "PBE0-D3(BJ)": 2.85, "r²SCAN-D4": 3.18, "B2GP-PLYP-D3(BJ)": 2.89, "CCSD(T)": 2.77}, {"member": "e⁻ + MoF2Cl2 → MoFCl2⁻ + F", "ωB97M-V": 2.41, "PBE0-D3(BJ)": 2.47, "r²SCAN-D4": 2.84, "B2GP-PLYP-D3(BJ)": 2.54, "CCSD(T)": 2.4}, {"member": "e⁻ + MoFCl3 → MoCl3⁻ + F", "ωB97M-V": 2.06, "PBE0-D3(BJ)": 2.16, "r²SCAN-D4": 2.56, "B2GP-PLYP-D3(BJ)": 2.26, "CCSD(T)": 2.1}], "agreement": {"margin": 0.05, "all methods": {"on_each_member's_sign": {"agree": 4, "disagree": 0}, "on_each_pair's_order": {"agree": 6, "disagree": 0}}, "PBE0-D3(BJ) against ωB97M-V": {"on_each_member's_sign": {"agree": 4, "disagree": 0}, "on_each_pair's_order": {"agree": 6, "disagree": 0}, "mean_difference": 0.025, "mean_absolute_difference_as_percent_of_the_mean_size": 2.1, "mean_absolute_difference_in_changes_between_members_as_percent_of_their_mean_size": 13.0}, "r²SCAN-D4 against ωB97M-V": {"on_each_member's_sign": {"agree": 4, "disagree": 0}, "on_each_pair's_order": {"agree": 6, "disagree": 0}, "mean_difference": 0.372, "mean_absolute_difference_as_percent_of_the_mean_size": 14.0, "mean_absolute_difference_in_changes_between_members_as_percent_of_their_mean_size": 21.9}, "B2GP-PLYP-D3(BJ) against ωB97M-V": {"on_each_member's_sign": {"agree": 4, "disagree": 0}, "on_each_pair's_order": {"agree": 6, "disagree": 0}, "mean_difference": 0.09, "mean_absolute_difference_as_percent_of_the_mean_size": 3.6, "mean_absolute_difference_in_changes_between_members_as_percent_of_their_mean_size": 17.3}, "CCSD(T) against ωB97M-V": {"on_each_member's_sign": {"agree": 4, "disagree": 0}, "on_each_pair's_order": {"agree": 6, "disagree": 0}, "mean_difference": -0.0425, "mean_absolute_difference_as_percent_of_the_mean_size": 2.4, "mean_absolute_difference_in_changes_between_members_as_percent_of_their_mean_size": 13.2}}}]}